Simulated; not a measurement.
{"formula": "BiMnO4", "space_group": "I4_1/amd", "property": "magnetic ground state among collinear orders", "method": {"name": "r²SCAN+U (U = 1.7 eV on Mn)", "program": "dft", "known_error": "On oxides and halides with a U in our tests, it told rightly whether a magnet has a net moment or is an antiferromagnet in 158 of 184, missed measured ordered moments by 0.3 μB on average, and gave an order to 10 of 11 that really have none. Its competing phases and elements may have used one too. Put on one zero, their energies agreed within 0.13 meV per atom in nine of ten, but about one magnetic run in fifty ended in another state."}, "notes": ["The moments are spins alone, and a site's is that within a sphere whose radius is about 0.4 of its atom's shortest bond.", "The values with spin–orbit coupling rest on a further run, with no atom moved and the spins started along c. All the others leave it out."], "caution": "Some of these results are doubtful; see the notes after them.", "values": {"magnetic_order": "ferromagnetic", "kind_of_order_is_decided_in_this_method": false, "net_moment_μB_per_formula_unit": 2.0, "magnetisation_T": 0.28, "site_moments_μB": {"Mn": 1.65}, "with_spin_orbit": {"sizes_of_spin_moments_μB": {"Mn": 1.65}, "net_spin_moment_μB_per_formula_unit": 1.99}, "without_it_on_the_same_k_points": {"sizes_of_spin_moments_μB": {"Mn": 1.65}, "net_spin_moment_μB_per_formula_unit": 2.0}, "list_of_orders": [{"order": "parallel spins", "energy_meV_per_magnetic_atom": 0}, {"order": "spins opposed in half of the Mn–Mn pairs at 3.96 Å and all at 6.04 Å", "energy_meV_per_magnetic_atom": 2.7}, {"order": "spins opposed in all of the Mn–Mn pairs at 3.96 Å and none at 6.04 Å", "energy_meV_per_magnetic_atom": 5.4}, {"order": "spins opposed in 1/4 of the Mn–Mn pairs at 3.96 Å and half at 6.04 Å", "energy_meV_per_magnetic_atom": 6.7}]}, "structure": {"origin_choice": 2, "cell": {"a": 7.245, "c": 6.39}, "sites": [["Bi", "4a", 0, 0.75, 0.125], ["Mn", "4b", 0, 0.25, 0.375], ["O", "16h", 0, 0.0726, 0.2011]], "relaxed_in": "r²SCAN+U (U = 1.7 eV on Mn)", "starting_structure": "a calculated one, made by putting other elements into a structure from the Materials Project or the Crystallography Open Database and relaxing it with the learned potential PET-OMat"}, "ground_state": {"method": "r²SCAN+U", "program": "dft", "energy_above_hull_meV_per_atom": 174}, "notes_on_the_results": {"notes": ["By their coarse meshes of k-points, the list's energies can be several meV off.", "The magnetic order is undecided, since the lowest states are too close to rank with confidence. One of them has opposed spins and no net moment, and the values are for another.", "This is the lowest state found from 12 collinear starts. The list's distances and energies, per Mn, are from rougher runs with fewer k-points, on the structure relaxed from parallel spins. With the two compared states relaxed and with the full k-points, the best other state lies 2.0 meV per Mn higher. The gap depends on the order: in r²SCAN+U and on the same k-points, another state, with opposed spins and no net moment, has a gap of 0.41 eV. The list leaves out further states, from +6.8 up.", "The electrons with a U may settle in several states, and this is the lowest that a search found in this cell.", "It is a half-metal, with its gap in the minority spin.", "The crystal comes out as a metal with its U, which suits insulators: a U favours moments, and an order of charges or orbitals that would open a gap can be missed."]}}